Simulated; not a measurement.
{"formula": "In4GeS3", "space_group": "I4/mmm", "property": "surface energy and work function", "of": {"face": "(1 0 0)", "termination": "In4GeS3, with In4GeS3 at 2.81 Å beneath it as cut"}, "method": {"name": "r²SCAN on a slab", "program": "dft", "known_error": "In our r²SCAN tests, work functions were 0.2 eV too low on average and up to 0.7 (37 faces of 16 crystals), and five elements' mean surface energies within 21% of measurement; compounds' are untested."}, "notes": ["The surface stress is rough: in our test on one face of a metal, it went from 0.8 to 1.9 N/m with the mesh and the thickness.", "The cut breaks 9.5 In–S (2.81 Å) and 3.2 In–Ge (2.81 Å) bonds per nm², for the two new faces together.", "The slab is bare and stoichiometric. A learned potential (PET-OMat) chose its cut and starting positions, from which r²SCAN relaxed it. A reconstruction may have been missed, and no other thickness was tried."], "caution": "Some of these results are doubtful; see the notes after them.", "structure": {"cell": {"a": 5.624, "c": 11.201}, "sites": [["In", "4c", 0, 0.5, 0], ["In", "4e", 0, 0, 0.2476], ["Ge", "2a", 0, 0, 0], ["S", "2b", 0, 0, 0.5], ["S", "4d", 0, 0.5, 0.25]], "relaxed_in": "r²SCAN", "starting_structure": "a calculated one from the Alexandria database", "slab": {"atoms": 32, "thickness_A": 11.2, "surface_cell": {"a": 5.62, "b": 11.2, "gamma": 90.0}}}, "values": {"surface_energy_J_per_m2": 0.33, "work_function_eV": 4.21, "tensile_surface_stress_averaged_over_directions_N_per_m": 1.3, "outer_atoms_move_out_from_slab_middle_A": {"In": {"least": -0.32, "greatest": 0.12}, "Ge": 0.16, "S": 0.05}}, "ground_state": {"method": "r²SCAN", "program": "dft", "energy_above_hull_meV_per_atom": 102, "magnetic_order": "none"}, "notes_on_the_results": {"notes": ["The atoms of so soft a crystal can stay where the learned potential left them, with forces under the limit, so the outer atoms' moves are unsure."]}, "run_times": {"this_property": ["The learned potential PET-OMat, first guess at the structure, which DFT may not use (8 atoms): 13 s on 4 vCPUs (AMD EPYC).", "The learned potential PET-OMat, screening and relaxations of candidate slabs, 3 runs (at most 112 atoms): from 26 s (1 face) to 5.7 min (13 faces) on 16 vCPUs, summing to 7.1 min.", "r²SCAN relaxation in a fixed cell (32 atoms, 28 k-points, cell with vacuum, 6 steps): 44 s on 16 vCPUs (AMD EPYC).", "r²SCAN single point, 3 runs: from 36 s (8 atoms, 1,200 k-points) to 78 s (32 atoms, 50 k-points, cell with vacuum) on 4 vCPUs, summing to 2.8 min.", "r²SCAN single point (8 atoms, 1,200 k-points): 4 s on one H100 GPU.", "r²SCAN relaxation in a fixed cell, 4 runs (cell with vacuum): from 21 s (24 atoms, 49 k-points, 5 steps) to 58 s (48 atoms, 21 k-points, 5 steps) on 16 vCPUs, summing to 3.1 min.", "r²SCAN single point, 5 runs: from 26 s (24 atoms, 100 k-points, cell with vacuum) to 67 s (48 atoms, 50 k-points, cell with vacuum) on 16 vCPUs, summing to 3.8 min.", "Together these used 4.1 vCPU-hours and 4 s of an H100.", "These runs were for 5 cuts of its faces together."]}}